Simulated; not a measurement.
{"formula": "LuAgOTe", "space_group": "P4/nmm", "property": "spin–orbit splittings at the band edges", "method": {"name": "r²SCAN with spin–orbit coupling", "program": "dft", "known_error": "In our tests on 11 semiconductors with no atom heavier than tellurium, r²SCAN's split-off energies were typically 5% under the measured ones (in Carrier and Wei, arXiv:cond-mat/0403409), while its gaps are usually too narrow, and its spin splittings have had only one test against measurement (Sakano et al., arXiv:1205.3005)."}, "notes": ["The bands, and so the gap, were made self-consistent with spin–orbit coupling, with no atom moved.", "The crystal has an inversion, which with time reversal keeps every level twofold, so no band's spins are split.", "r²SCAN puts lutetium's filled 4f level too high, so it may form the valence top here or mix into it, where a real crystal's doesn't.", "The remaining notes are on the crystal's structure and ground state.", "r²SCAN puts Cu's and Ag's filled d levels too high, so such a compound's gap is typically 0.6 to 1.1 eV too narrow, and can close.", "With spin–orbit coupling a gap in r²SCAN is usually too narrow, so it needn't be nearer the real one than the gap without."], "structure": {"origin_choice": 2, "cell": {"a": 3.974, "c": 10}, "sites": [["Ag", "2a", 0.75, 0.25, 0], ["Lu", "2c", 0.25, 0.25, 0.398], ["O", "2b", 0.75, 0.25, 0.5], ["Te", "2c", 0.25, 0.25, 0.7861]], "relaxed_in": "r²SCAN", "starting_structure": "a calculated one from the Alexandria database"}, "values": {"r²SCAN_gap_without_the_coupling_eV": 1.47, "r²SCAN_gap_with_the_coupling_eV": 1.36, "valence_top_at": "Γ", "conduction_bottom_at": "Γ", "valence_spin_splitting_meV": 0, "valence_spin_splitting_coefficient_α_eV_Å": 0, "conduction_spin_splitting_meV": 0, "conduction_spin_splitting_coefficient_α_eV_Å": 0}, "ground_state": {"method": "r²SCAN", "program": "dft", "energy_above_hull_meV_per_atom": 64, "magnetic_order": "none"}, "notes_on_the_results": {"notes": ["Without the coupling, neither edge is a threefold level that lies clear of the other bands, so no split-off energy is given."]}, "run_times": {"this_property": ["r²SCAN+SOC single point with band energies (8 atoms, 64 k-points, with a search for the band edges over many further k-points): 6 s on 16 vCPUs (AMD EPYC)."]}}